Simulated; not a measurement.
{"formula": "Ti3Pt", "space_group": "Pm-3n", "property": "magnetic ground state among collinear orders", "method": {"name": "r²SCAN", "program": "dft", "known_error": "On metals with no moment on V to Ni or in an f shell in our tests, it told rightly whether a magnet has a net moment or is an antiferromagnet in 4 of 7, gave moments to 7 of 18 that have no magnetic order, and made weak magnets' moments several times too large."}, "notes": ["The moments are spins alone, and a site's is that within a sphere whose radius is about 0.4 of its atom's shortest bond.", "The values with spin–orbit coupling rest on a further run, with no atom moved and the spins started along c. All the others leave it out.", "The polarisation is averaged over about 0.1 eV."], "caution": "Some of these results are doubtful; see the notes after them.", "values": {"magnetic_order": "ferrimagnetic", "kind_of_order_is_decided_in_this_method": false, "net_moment_μB_per_formula_unit": 0.48, "magnetisation_T": 0.088, "site_moments_μB": {"Ti": [0.39, -0.42]}, "spin_polarisation_at_fermi_level_percent": 3, "with_spin_orbit": {"sizes_of_spin_moments_μB": {"Ti": 0.39}, "net_spin_moment_μB_per_formula_unit": 0.49}, "without_it_on_the_same_k_points": {"sizes_of_spin_moments_μB": {"Ti": 0.4}, "net_spin_moment_μB_per_formula_unit": 0.5}, "list_of_orders": [{"order": "the ground state's order (spins opposed in none of the Ti–Ti pairs at 2.52 Å and 2/3 at 3.08 Å)", "energy_meV_per_magnetic_atom": -8.3}, {"order": "spins opposed in none of the Ti–Ti pairs at 2.52 Å and all at 3.08 Å (0.4 μB on only 2/3 of the Ti)", "energy_meV_per_magnetic_atom": -5.7}, {"order": "spins opposed in half of the Ti–Ti pairs at 2.52 Å and half at 3.08 Å (0.3 μB on Ti)", "energy_meV_per_magnetic_atom": -3.4}, {"order": "spins opposed in 1/3 of the Ti–Ti pairs at 2.52 Å and 1/3 at 3.08 Å (0.3 μB on Ti)", "energy_meV_per_magnetic_atom": -2.5}, {"order": "parallel spins", "energy_meV_per_magnetic_atom": 0}]}, "structure": {"cell": {"a": 5.034}, "sites": [["Ti", "6c", 0.25, 0, 0.5], ["Pt", "2a", 0, 0, 0]], "relaxed_in": "r²SCAN", "starting_structure": "a measured one from the Crystallography Open Database"}, "ground_state": {"method": "r²SCAN", "program": "dft", "energy_above_hull_meV_per_atom": 0}, "notes_on_the_results": {"notes": ["By their coarse meshes of k-points, the list's energies can be several meV off.", "The magnetic order is undecided, since the lowest states are too close to rank with confidence. One of them has opposed spins and no net moment, and the values are for another. Spins are parallel out to 2.52 Å, and opposed in 2/3 of the Ti–Ti pairs at 3.08 Å. DFT often gives a metal weak moments that the real one lacks, so this one's may not be real.", "This is the lowest state found from ten collinear starts. The list's distances and energies, per Ti, are from rougher runs with fewer k-points, on the structure relaxed from parallel spins. With the full k-points, and relaxed only where that promised a gain, this state lies 8.4 meV per Ti below parallel spins. The list leaves out further states, from −2.2 up."]}}